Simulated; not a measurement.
{"material": "amorphous Ta₀.₇Ga₀.₃O₂.₂ on GaN", "family": "amorphous insulators on GaN and silicon carbide", "design": {"channel": "GaN", "host": "Ta", "guest": "Ga", "share": 0.3, "nitrogen": 0}, "what": "one cell of amorphous Ta₀.₇Ga₀.₃O₂.₂", "formula": "Ga9Ta21O66", "method": "Quenched from the melt with the learned potential PET-MAD, which also gave the vibrations, and relaxed with its cell in r²SCAN (our DFT code). The gap with vibrations is from one snapshot, so its difference from the gap at rest is noisy. A gap is at Γ. It passes over one filled level for every 20 anions, and up to as many empty ones that are spread over fewer than ten atoms. The optical permittivity is from r²SCAN in VASP.", "check_against_measurements": {"summary": "Barriers for holes were compared with 18 photoemission values from three groups, mostly of simple oxides on GaN. A change of insulator within one group's values was 0.63 eV off, against 1.03 eV for predicting no change, but among the metal oxides alone it was hardly better than predicting no change. Barriers for electrons failed the same check (1.6 eV off, no better than no change), and oxynitrides, the interface's own dipole and the other properties are unchecked.", "properties": {"barrier for holes": {"bar": "missed, with an error in a change of 0.63 eV, where 0.5 was allowed and predicting no change gives 1.03", "least_change_taken_as_resolved": "0.65 eV"}}, "failed": {"barrier for electrons": "an error in a change of 1.63 eV, against a bar of 0.50 and 1.60 for predicting no change"}}, "known_limit": "Against 12 measured cases on GaN and SiC, ten of this method's conduction edges were within about 0.8 eV, as often high as low. MgO's was about 3 eV too low, and that of an oxide of Al and Ti 1.5 eV too high. So a change in the barrier for electrons between insulators was no better than predicting none.", "caveats": ["By our own rule, a cell is partly crystallised if its cations' strongest Bragg peak is over half a perfect crystal's. Glassy ones have 0.15 to 0.4 of it, and some lie between.", "The hybrid's gaps of these glasses can miss those of real films by about 2 eV either way. Silica's is 9.9 eV against a measured 8.9 (Afanas'ev and Stesmans, 2000), and MgO's barriers on GaN are 2.3 eV for holes and 0.1 for electrons, against a measured 1.2 and 2.8 (Supardan and colleagues, 2019)."], "quench_ps": 13.8, "partly_crystallised": false, "density_g_cm3": 6.415, "optical_permittivity_zz": 3.478, "gap_ev": {"r2scan": 4.068, "hse06": 5.17, "dielectric_dependent_pbe0": 6.296, "dielectric_dependent_pbe0_with_vibrations": 5.883}, "cations": {"Ga": {"anions_around": 4.444, "median_bond_angstrom": 1.884}, "Ta": {"anions_around": 5.429, "median_bond_angstrom": 1.947}}, "largest_force_left_ev_angstrom": 0.039, "structure_from_learned_potential": {"lattice_angstrom": [[11.265, 0.0, 0.0], [0.0, 11.265, 0.0], [0.0, 0.0, 11.265]], "sites_fractional": [["Ta", 0.7672, 0.8285, 0.8813], ["Ga", 0.3133, 0.1441, 0.277], ["O", 0.8962, 0.8856, 0.9577], ["Ga", 0.4359, 0.2255, 0.7352], ["O", 0.0585, 0.9168, 0.3769], ["O", 0.2948, 0.5723, 0.8739], ["O", 0.9076, 0.1219, 0.4305], ["Ta", 0.2971, 0.4154, 0.9175], ["O", 0.0964, 0.8529, 0.0829], ["O", 0.4468, 0.361, 0.8269], ["O", 0.5201, 0.3932, 0.2744], ["O", 0.2011, 0.0833, 0.1683], ["Ta", 0.1797, 0.2111, 0.0479], ["O", 0.5541, 0.5776, 0.8877], ["O", 0.6752, 0.7651, 0.0031], ["O", 0.3352, 0.0875, 0.7491], ["O", 0.4028, 0.4381, 0.0492], ["O", 0.496, 0.9068, 0.7114], ["O", 0.8946, 0.6979, 0.1714], ["O", 0.0096, 0.004, 0.7809], ["Ga", 0.3737, 0.4135, 0.207], ["O", 0.2362, 0.9278, 0.8921], ["Ta", 0.8887, 0.9825, 0.3475], ["O", 0.7764, 0.9304, 0.606], ["Ta", 0.9731, 0.6301, 0.8576], ["O", 0.058, 0.6027, 0.995], ["Ta", 0.9333, 0.1528, 0.8118], ["O", 0.4694, 0.1221, 0.2654], ["O", 0.4177, 0.6945, 0.6769], ["O", 0.3059, 0.2156, 0.9539], ["Ga", 0.1175, 0.95, 0.22], ["Ta", 0.0861, 0.3724, 0.6737], ["Ta", 0.397, 0.9503, 0.843], ["Ta", 0.763, 0.6142, 0.1161], ["O", 0.0164, 0.5219, 0.7409], ["O", 0.6767, 0.026, 0.0614], ["O", 0.1574, 0.6641, 0.2462], ["Ta", 0.1686, 0.5521, 0.4028], ["O", 0.3817, 0.2244, 0.5833], ["O", 0.7069, 0.3887, 0.8179], ["O", 0.4326, 0.7447, 0.4159], ["Ta", 0.6019, 0.0364, 0.2132], ["Ta", 0.6746, 0.3634, 0.2406], ["Ta", 0.8699, 0.4718, 0.4226], ["O", 0.2437, 0.1226, 0.4179], ["O", 0.0665, 0.1118, 0.9682], ["O", 0.8346, 0.599, 0.5139], ["Ta", 0.0724, 0.9195, 0.9155], ["O", 0.6274, 0.6667, 0.1854], ["O", 0.1599, 0.4585, 0.5386], ["O", 0.5811, 0.253, 0.9887], ["O", 0.2018, 0.704, 0.462], ["O", 0.1163, 0.207, 0.6211], ["Ta", 0.5966, 0.4192, 0.921], ["Ta", 0.3195, 0.735, 0.2871], ["O", 0.0631, 0.7722, 0.8365], ["O", 0.7968, 0.5011, 0.2596], ["O", 0.8466, 0.8223, 0.4091], ["O", 0.6892, 0.2089, 0.2065], ["O", 0.2222, 0.3705, 0.7614], ["O", 0.67, 0.1517, 0.5309], ["Ga", 0.1244, 0.8481, 0.5105], ["O", 0.8098, 0.1582, 0.9201], ["Ta", 0.6438, 0.1179, 0.9262], ["Ta", 0.6401, 0.0258, 0.6282], ["O", 0.481, 0.0378, 0.9459], ["O", 0.5213, 0.8974, 0.1813], ["O", 0.8299, 0.6116, 0.9498], ["O", 0.9267, 0.3622, 0.5426], ["O", 0.2266, 0.9461, 0.5871], ["O", 0.8351, 0.7343, 0.7578], ["O", 0.0181, 0.4985, 0.3481], ["O", 0.5453, 0.9505, 0.5122], ["O", 0.7202, 0.993, 0.3187], ["O", 0.7497, 0.3452, 0.4036], ["Ta", 0.8334, 0.7727, 0.5643], ["Ga", 0.82, 0.2225, 0.5227], ["Ga", 0.0516, 0.6979, 0.1273], ["O", 0.695, 0.9637, 0.8186], ["O", 0.9967, 0.7861, 0.589], ["O", 0.3101, 0.5174, 0.3235], ["O", 0.9984, 0.3032, 0.8056], ["O", 0.27, 0.2874, 0.2039], ["O", 0.9556, 0.0091, 0.2027], ["O", 0.6873, 0.4463, 0.0793], ["Ta", 0.4993, 0.7885, 0.5656], ["Ga", 0.5253, 0.7665, 0.0844], ["O", 0.5805, 0.1439, 0.7559], ["Ga", 0.4262, 0.6603, 0.8353], ["O", 0.4417, 0.798, 0.9272], ["Ta", 0.2508, 0.1159, 0.5809], ["O", 0.8461, 0.162, 0.6764], ["O", 0.1556, 0.3756, 0.0102], ["O", 0.392, 0.6914, 0.1495], ["O", 0.6497, 0.7312, 0.5734], ["O", 0.2688, 0.8859, 0.2707]]}, "structure_after_r2scan": {"lattice_angstrom": [[11.529, 0.133, -0.082], [0.133, 11.373, -0.242], [-0.082, -0.242, 10.834]], "sites_fractional": [["Ta", 0.7643, 0.862, 0.9054], ["Ga", 0.3237, 0.1297, 0.2748], ["O", 0.9042, 0.8936, 0.9783], ["Ga", 0.4298, 0.2295, 0.732], ["O", 0.0593, 0.9088, 0.3755], ["O", 0.3012, 0.5829, 0.8843], ["O", 0.9153, 0.1185, 0.4298], ["Ta", 0.2863, 0.4301, 0.9327], ["O", 0.1006, 0.8437, 0.0866], ["O", 0.4272, 0.3678, 0.8294], ["O", 0.5357, 0.3819, 0.2808], ["O", 0.1981, 0.0873, 0.164], ["Ta", 0.1729, 0.2378, 0.0705], ["O", 0.5426, 0.5896, 0.94], ["O", 0.6962, 0.7528, 0.9989], ["O", 0.3382, 0.0912, 0.7486], ["O", 0.4067, 0.4349, 0.0608], ["O", 0.4101, 0.8707, 0.6982], ["O", 0.904, 0.6783, 0.1632], ["O", 0.0076, 0.03, 0.82], ["Ga", 0.3874, 0.4058, 0.2234], ["O", 0.2276, 0.9461, 0.9122], ["Ta", 0.8956, 0.9789, 0.3418], ["O", 0.7977, 0.9396, 0.5748], ["Ta", 0.953, 0.6344, 0.8433], ["O", 0.0573, 0.6114, 0.9731], ["Ta", 0.9242, 0.1776, 0.8374], ["O", 0.4752, 0.0977, 0.2529], ["O", 0.4691, 0.6561, 0.6758], ["O", 0.2793, 0.233, 0.9528], ["Ga", 0.126, 0.9534, 0.2236], ["Ta", 0.076, 0.3777, 0.67], ["Ta", 0.3781, 0.9486, 0.8489], ["Ta", 0.7757, 0.594, 0.1062], ["O", 0.9992, 0.5345, 0.7159], ["O", 0.6846, 0.9993, 0.0312], ["O", 0.1675, 0.6571, 0.2424], ["Ta", 0.1763, 0.5531, 0.4074], ["O", 0.3644, 0.2302, 0.5807], ["O", 0.665, 0.3966, 0.8035], ["O", 0.433, 0.7488, 0.4225], ["Ta", 0.6099, 0.0181, 0.1962], ["Ta", 0.6829, 0.3459, 0.2315], ["Ta", 0.8827, 0.4671, 0.4089], ["O", 0.2526, 0.0944, 0.4147], ["O", 0.0329, 0.1995, 0.9921], ["O", 0.8342, 0.5964, 0.4975], ["Ta", 0.0673, 0.9065, 0.9195], ["O", 0.6431, 0.6479, 0.1815], ["O", 0.163, 0.4601, 0.5424], ["O", 0.5624, 0.2545, 0.987], ["O", 0.2027, 0.7058, 0.4718], ["O", 0.1153, 0.2152, 0.6173], ["Ta", 0.5735, 0.42, 0.9278], ["Ta", 0.3216, 0.7313, 0.2864], ["O", 0.0583, 0.7765, 0.8215], ["O", 0.8147, 0.4771, 0.2406], ["O", 0.8523, 0.8103, 0.3799], ["O", 0.6865, 0.1914, 0.1863], ["O", 0.196, 0.3878, 0.7827], ["O", 0.6813, 0.1632, 0.5118], ["Ga", 0.1144, 0.8444, 0.5203], ["O", 0.7891, 0.1772, 0.9283], ["Ta", 0.6305, 0.1225, 0.9169], ["Ta", 0.6728, 0.0454, 0.62], ["O", 0.4822, 0.0395, 0.9407], ["O", 0.5468, 0.8748, 0.168], ["O", 0.8333, 0.5699, 0.937], ["O", 0.9344, 0.3599, 0.5364], ["O", 0.1913, 0.9571, 0.6071], ["O", 0.8305, 0.7542, 0.7828], ["O", 0.0302, 0.4977, 0.3447], ["O", 0.5555, 0.9523, 0.5578], ["O", 0.7291, 0.989, 0.3079], ["O", 0.7684, 0.338, 0.3913], ["Ta", 0.8319, 0.7736, 0.5391], ["Ga", 0.831, 0.2261, 0.5237], ["Ga", 0.0577, 0.6893, 0.1238], ["O", 0.6936, 0.9752, 0.7971], ["O", 0.9888, 0.776, 0.5855], ["O", 0.3208, 0.5195, 0.3348], ["O", 0.971, 0.3245, 0.792], ["O", 0.286, 0.2827, 0.2269], ["O", 0.9639, 0.0108, 0.198], ["O", 0.6865, 0.4294, 0.0725], ["Ta", 0.5058, 0.7813, 0.5763], ["Ga", 0.5394, 0.732, 0.0734], ["O", 0.5779, 0.1545, 0.7468], ["Ga", 0.4309, 0.6585, 0.8374], ["O", 0.4442, 0.8027, 0.9258], ["Ta", 0.2439, 0.114, 0.5846], ["O", 0.8383, 0.1587, 0.6839], ["O", 0.1696, 0.4076, 0.056], ["O", 0.4028, 0.6865, 0.1517], ["O", 0.6637, 0.7455, 0.5703], ["O", 0.2733, 0.8818, 0.2656]]}, "run_times": ["r²SCAN and HSE06 on the channel's crystal in our DFT code (4 atoms): 11 s on 16 vCPUs (Intel Xeon).", "melt, quench and vibrations of the glass with PET-MAD, 6 runs (96 atoms): 1,334 to 1,470 s each on 4 vCPUs (AMD EPYC).", "r²SCAN relaxation of the glass in our DFT code, 6 runs (96 atoms): 262 to 1,346 s each on 16 vCPUs (Intel Xeon).", "levels of the glass in our DFT code, once with HSE06 and twice with dielectric-dependent PBE0, 6 runs (96 atoms): 199 to 404 s each on 16 vCPUs (AMD EPYC).", "melt and quench of the insulator on the channel with PET-MAD, 10 runs (286 atoms): 1,028 to 1,871 s each on 16 vCPUs (AMD EPYC, Intel Xeon).", "r²SCAN relaxation of the stack in our DFT code, 10 runs (376 atoms): 336 to 898 s each on 16 vCPUs (AMD EPYC, Intel Xeon)."]}